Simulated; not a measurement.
{"material": "amorphous SiO₂/largely crystalline HfO₂ with an oxide layer of 50% Ag and 50% Dy", "family": "dipole layers between amorphous silica and largely crystalline hafnia", "design": {"dopant": "Ag", "codopant": "Dy", "share": 50}, "added_cations_1e14_per_cm2": {"Ag": 3.63, "Dy": 3.63}, "method": "Learned potentials made this structure. NEP89 quenched the two films, and PET-MAD relaxed them, and then, with every mass set to 25 u, melted the middle of the stack at 5000 K, held it at 3200 K for 4.5 ps, cooled it to 1400 K in 9 ps and then to 100 K, and relaxed it. r²SCAN in our DFT code at 500 eV (PAW, Γ point, dipole correction) then relaxed it for up to 12 steps, towards 0.12 eV/Å. Atoms tagged 0 stayed where the potentials put them, and those tagged 2 moved as one body. The undoped stacks' and crystalline oxides' values were calculated beforehand in our DFT code, with the same PAW files. A threshold shift is the vacuum step of a blank, which is the same stack with a layer of HfO₂, less this stack's. The learned potential is poor for open 4f shells, so it melted Y in place of Dy, and only the DFT relaxation tells the two apart. There Dy is trivalent, with its 4f electrons held in the core, so their levels are left out of the gap.", "check_against_measurements": "This method missed its check: for six elements, differences between mean shifts were 0.32 V off, where 0.25 was allowed and predicting no change gives 0.44. That supports a large change's direction, and not its size. The other quantities are unchecked. No measured shift was compared for Ag. Measured with Dy alone, in other stacks: about −0.25 V from a 1 nm cap, of which an unknown share reached the interface (Van Elshocht et al., Journal of Vacuum Science and Technology B 27, 209, 2009).", "limits": "There is no silicon channel, gate metal or fixed charge, and the layer was put at the interface by hand. The potentials have no explicit long-range electrostatics. PET-MAD's energies favour large dipoles more than r²SCAN's do, so it probably exaggerates differences between layers. The slab's free faces can set its gap. The melt's height is fixed by an assumed volume for each oxide, which the added thickness mostly repeats.", "note": "This is one small glass. Its step scatters from glass to glass by 0.6 to 1.2 V, depending on the layer, so only the mean of many is a prediction. A state's shares are as our DFT code divides it among the atoms, and another division would give other shares.", "caution": "Some of these results are doubtful; see the notes after them.", "zero_of_the_shifts": "The blank only adds HfO₂ to HfO₂, which should shift nothing, yet its vacuum step lies 0.26 ± 0.05 V from that of the stack with no layer, for an unknown cause. So the zero of these shifts is unsure by about that much, and those from the blank were mostly more negative than the measured ones.", "threshold_shift_of_all_cells_V": {"mean": -0.834, "standard_error": 0.084, "cells": 120, "mean_from_the_stack_with_no_layer": -0.566}, "r2SCAN": {"vacuum_step_hafnia_less_silica_eV": 0.103, "slab_gap_eV": 2.794, "highest_filled_state_shares": {"O": 0.49, "Si": 0.0, "Hf": 0.04, "Dy": 0.0, "Ag": 0.47}, "lowest_empty_state_shares": {"O": 0.47, "Si": 0.06, "Hf": 0.01, "Dy": 0.01, "Ag": 0.46}, "threshold_shift_V": -2.026, "largest_force_left_eV_per_angstrom": 0.207, "dopants": {"Ag": {"effective_coordination_number": 3.97, "oxygen_bond_angstrom": 2.394, "share_of_its_oxygens_on_Si": 0.58, "share_of_its_oxygens_on_Hf": 0.53}, "Dy": {"effective_coordination_number": 5.4, "oxygen_bond_angstrom": 2.255, "share_of_its_oxygens_on_Si": 0.41, "share_of_its_oxygens_on_Hf": 0.71}}, "Si_O_Si_bridges": 41, "oxygens_on_one_Si": 14, "O_O_bonds": 0}, "structure_from_the_learned_potentials": {"cell_angstrom": [10.5, 10.5, 29.0], "elements": "O O O O O Si O Si O O O O Si O Si O Si O Si O O O O Si O Si Si Si O Si O O O Si O Si Si O Si Si O O Si O O Si O Si O O O O O O O Si Si O O O O Si O O O O O O Si O O Si O O O O Hf O Hf Hf Hf Hf O O O O O O O Hf O O O O O O Hf O Hf Hf O O O O O O Hf O O O O Hf O Hf O O O Hf O Hf O O O O Hf O O O O O Hf Hf Hf O O Hf Hf O O Hf O Hf Hf Hf O O Dy Ag O O O Dy O Ag Dy Ag Dy O Ag O", "tags": "1110100010101001100111111110100100011111110100100011001110100000010000101121112222212122212111212212111121221121212122222211221222121111121121121111111111111111", "positions_angstrom": [[3.473, 2.012, 10.089], [2.365, 7.879, 10.124], [4.047, 5.984, 12.13], [7.817, 4.798, 8.131], [9.301, 4.508, 12.797], [1.522, 1.25, 6.38], [5.402, 3.393, 7.874], [4.64, 0.647, 6.511], [7.981, 10.263, 17.832], [2.52, 8.545, 5.56], [4.322, 4.571, 9.948], [1.077, 5.396, 6.861], [4.196, 0.666, 9.53], [9.558, 6.74, 8.092], [8.636, 4.002, 6.975], [9.329, 1.108, 9.44], [1.984, 8.224, 11.69], [3.071, 0.876, 6.266], [10.462, 2.067, 8.733], [5.189, 8.362, 18.934], [0.821, 9.428, 11.651], [7.942, 7.103, 9.834], [5.943, 4.078, 15.05], [8.443, 4.309, 11.465], [8.046, 2.743, 11.15], [0.637, 0.298, 12.588], [7.185, 10.347, 16.402], [1.106, 8.886, 6.277], [7.119, 5.347, 11.508], [4.436, 5.568, 5.879], [0.708, 10.421, 5.817], [0.782, 2.66, 10.002], [4.964, 9.688, 5.878], [10.241, 6.297, 6.673], [1.336, 2.779, 5.774], [6.237, 9.787, 11.57], [3.923, 4.513, 11.548], [7.617, 10.485, 10.988], [4.542, 3.7, 14.299], [8.653, 1.236, 10.95], [1.351, 6.913, 12.357], [9.317, 4.91, 10.197], [2.011, 4.146, 6.407], [9.732, 0.959, 12.111], [1.316, 8.785, 7.904], [4.153, 4.334, 8.359], [2.421, 3.868, 11.561], [5.995, 3.208, 6.35], [0.04, 7.7, 5.895], [4.352, 5.691, 7.5], [8.416, 7.392, 12.572], [0.602, 10.476, 14.169], [7.597, 3.036, 6.244], [9.241, 5.176, 6.005], [2.89, 10.252, 9.337], [2.103, 2.424, 10.924], [7.4, 6.981, 11.384], [9.753, 3.099, 7.716], [6.242, 8.132, 11.394], [5.626, 4.54, 5.485], [3.855, 8.33, 7.799], [4.02, 8.399, 6.169], [4.667, 7.1, 5.433], [5.421, 1.825, 5.746], [1.115, 1.322, 7.925], [5.096, 10.493, 10.678], [2.792, 3.655, 7.76], [5.012, 0.698, 8.095], [2.661, 8.774, 8.821], [3.067, 4.83, 5.365], [4.706, 3.544, 12.668], [8.626, 5.834, 9.06], [1.081, 0.584, 17.311], [5.855, 0.306, 19.985], [2.24, 2.052, 23.634], [0.56, 5.648, 17.693], [4.171, 10.0, 19.442], [7.676, 7.111, 18.265], [7.49, 8.45, 23.207], [2.238, 5.864, 22.112], [0.489, 8.451, 23.209], [0.49, 3.2, 23.209], [7.49, 6.977, 21.819], [6.214, 9.069, 16.278], [0.489, 9.702, 21.625], [6.078, 4.992, 17.502], [0.49, 1.729, 21.819], [5.74, 7.305, 23.633], [0.49, 4.452, 21.626], [9.361, 6.817, 17.167], [9.237, 9.744, 23.58], [8.328, 10.022, 15.264], [3.505, 5.83, 17.614], [2.226, 5.832, 20.012], [9.238, 2.052, 23.633], [9.1, 0.446, 20.005], [3.99, 8.45, 23.21], [7.488, 1.727, 21.819], [2.133, 5.289, 16.22], [5.738, 5.864, 22.111], [9.257, 5.572, 19.919], [2.384, 0.508, 19.908], [4.21, 3.097, 18.168], [3.437, 4.881, 14.619], [2.239, 7.303, 23.635], [8.788, 7.01, 15.286], [5.738, 0.614, 22.108], [9.239, 7.303, 23.634], [5.671, 5.541, 19.971], [3.907, 0.479, 17.78], [3.987, 4.45, 21.628], [7.424, 4.964, 19.074], [7.489, 9.701, 21.623], [10.298, 10.349, 16.033], [3.987, 9.7, 21.626], [3.202, 8.651, 12.658], [2.237, 9.745, 23.583], [2.238, 0.615, 22.11], [0.489, 6.978, 21.82], [9.239, 0.615, 22.108], [5.739, 2.054, 23.634], [5.738, 4.496, 23.585], [9.366, 1.73, 16.523], [5.172, 7.202, 14.798], [7.489, 3.199, 23.209], [3.989, 1.728, 21.82], [10.262, 8.632, 17.133], [3.989, 6.976, 21.823], [7.487, 4.451, 21.626], [2.236, 4.495, 23.586], [8.624, 1.629, 18.549], [9.239, 5.864, 22.11], [5.704, 3.067, 16.875], [6.586, 1.332, 16.39], [7.144, 2.951, 18.672], [2.454, 1.774, 18.197], [3.822, 4.712, 19.385], [9.238, 4.493, 23.582], [2.198, 3.345, 19.575], [10.174, 3.575, 16.654], [5.74, 9.745, 23.582], [0.61, 4.643, 19.568], [3.499, 6.955, 13.77], [3.989, 3.199, 23.21], [4.178, 2.458, 15.289], [1.693, 3.33, 16.862], [10.299, 6.31, 13.695], [9.817, 8.802, 9.852], [1.809, 1.325, 12.094], [6.141, 9.958, 13.154], [8.656, 4.795, 17.195], [5.406, 7.066, 17.169], [1.928, 6.941, 15.078], [0.462, 9.54, 19.27], [7.102, 8.286, 14.317], [4.692, 0.575, 14.338], [7.274, 9.058, 19.548], [0.29, 4.77, 15.175], [7.877, 4.593, 14.454], [10.092, 3.035, 18.724]]}, "structure_after_r2SCAN": {"cell_angstrom": [10.5, 10.5, 29.0], "elements": "O O O O O Si O Si O O O O Si O Si O Si O Si O O O O Si O Si Si Si O Si O O O Si O Si Si O Si Si O O Si O O Si O Si O O O O O O O Si Si O O O O Si O O O O O O Si O O Si O O O O Hf O Hf Hf Hf Hf O O O O O O O Hf O O O O O O Hf O Hf Hf O O O O O O Hf O O O O Hf O Hf O O O Hf O Hf O O O O Hf O O O O O Hf Hf Hf O O Hf Hf O O Hf O Hf Hf Hf O O Dy Ag O O O Dy O Ag Dy Ag Dy O Ag O", "tags": "1110100010101001100111111110100100011111110100100011001110100000010000101121112222212122212111212212111121221121212122222211221222121111121121121111111111111111", "positions_angstrom": [[3.432, 2.097, 9.979], [2.382, 7.867, 10.104], [4.085, 6.117, 12.003], [7.817, 4.798, 8.131], [9.039, 4.482, 12.86], [1.522, 1.25, 6.38], [5.402, 3.393, 7.874], [4.64, 0.647, 6.511], [8.311, 10.52, 17.573], [2.52, 8.545, 5.56], [4.354, 4.615, 9.912], [1.077, 5.396, 6.861], [4.162, 0.726, 9.504], [9.558, 6.74, 8.092], [8.636, 4.002, 6.975], [9.327, 1.125, 9.419], [2.029, 8.3, 11.656], [3.071, 0.876, 6.266], [10.462, 2.067, 8.733], [5.459, 8.681, 18.732], [0.888, 9.533, 11.543], [7.819, 7.092, 9.722], [6.071, 4.122, 14.763], [8.277, 4.323, 11.477], [7.961, 2.753, 11.086], [0.693, 0.4, 12.468], [7.432, 10.621, 16.192], [1.106, 8.886, 6.277], [6.974, 5.38, 11.431], [4.436, 5.568, 5.879], [0.708, 10.421, 5.817], [0.756, 2.757, 9.953], [4.964, 9.688, 5.878], [10.241, 6.297, 6.673], [1.336, 2.779, 5.774], [6.211, 9.864, 11.498], [3.906, 4.635, 11.486], [7.63, 10.485, 10.913], [4.598, 3.825, 14.175], [8.63, 1.271, 10.909], [1.328, 7.052, 12.346], [9.25, 4.968, 10.277], [2.011, 4.146, 6.407], [9.74, 1.008, 12.048], [1.316, 8.785, 7.904], [4.153, 4.334, 8.359], [2.385, 4.024, 11.443], [5.995, 3.208, 6.35], [0.04, 7.7, 5.895], [4.352, 5.691, 7.5], [8.369, 7.438, 12.36], [0.759, 10.584, 14.031], [7.597, 3.036, 6.244], [9.241, 5.176, 6.005], [2.898, 10.257, 9.335], [2.099, 2.559, 10.841], [7.255, 7.008, 11.263], [9.753, 3.099, 7.716], [6.157, 8.218, 11.275], [5.626, 4.54, 5.485], [3.855, 8.33, 7.799], [4.02, 8.399, 6.169], [4.667, 7.1, 5.433], [5.421, 1.825, 5.746], [1.115, 1.322, 7.925], [5.094, 10.653, 10.667], [2.792, 3.655, 7.76], [5.012, 0.698, 8.095], [2.661, 8.774, 8.821], [3.067, 4.83, 5.365], [4.648, 3.606, 12.548], [8.626, 5.834, 9.06], [1.347, 0.938, 17.01], [6.102, 0.637, 19.706], [2.478, 2.414, 23.372], [0.844, 6.014, 17.508], [4.421, 10.314, 19.191], [7.905, 7.405, 18.014], [7.728, 8.812, 22.945], [2.476, 6.226, 21.85], [0.728, 8.813, 22.948], [0.728, 3.561, 22.947], [7.728, 7.339, 21.557], [6.436, 9.364, 16.094], [0.727, 10.063, 21.363], [6.422, 5.247, 17.157], [0.728, 2.09, 21.557], [5.979, 7.667, 23.371], [0.728, 4.813, 21.365], [9.64, 7.123, 16.994], [9.476, 10.106, 23.318], [8.535, 10.307, 15.022], [3.836, 6.1, 17.463], [2.451, 6.148, 19.768], [9.477, 2.414, 23.371], [9.318, 0.81, 19.745], [4.228, 8.812, 22.948], [7.727, 2.089, 21.557], [2.403, 5.701, 16.105], [5.977, 6.225, 21.849], [9.497, 5.913, 19.651], [2.628, 0.836, 19.64], [4.477, 3.388, 18.029], [3.624, 5.119, 14.488], [2.477, 7.665, 23.373], [9.077, 7.321, 15.088], [5.977, 0.976, 21.847], [9.478, 7.665, 23.373], [5.917, 5.871, 19.67], [4.173, 0.782, 17.521], [4.226, 4.811, 21.366], [7.672, 5.263, 18.843], [7.727, 10.062, 21.361], [10.504, 10.615, 15.884], [4.226, 10.062, 21.364], [3.297, 8.77, 12.525], [2.475, 10.107, 23.321], [2.477, 0.976, 21.848], [0.728, 7.34, 21.558], [9.478, 0.977, 21.846], [5.978, 2.416, 23.372], [5.977, 4.857, 23.323], [9.605, 2.029, 16.256], [5.58, 7.357, 14.63], [7.728, 3.561, 22.948], [4.228, 2.089, 21.558], [10.525, 8.921, 17.001], [4.227, 7.338, 21.561], [7.725, 4.812, 21.364], [2.475, 4.856, 23.324], [8.834, 1.948, 18.276], [9.478, 6.226, 21.848], [5.911, 3.316, 16.692], [6.859, 1.611, 16.249], [7.37, 3.267, 18.459], [2.716, 2.081, 17.949], [4.044, 4.99, 19.216], [9.477, 4.855, 23.321], [2.413, 3.644, 19.357], [10.493, 3.83, 16.402], [5.978, 10.107, 23.32], [0.846, 4.943, 19.328], [3.854, 7.18, 13.695], [4.228, 3.561, 22.949], [4.218, 2.639, 15.22], [1.959, 3.678, 16.687], [10.173, 6.28, 13.396], [9.657, 8.802, 10.08], [1.828, 1.464, 12.001], [6.174, 10.069, 13.072], [8.984, 5.089, 16.978], [5.68, 7.326, 17.015], [2.536, 7.418, 15.152], [0.665, 9.78, 19.084], [7.378, 8.539, 14.177], [4.835, 0.737, 14.359], [7.522, 9.383, 19.313], [0.597, 5.155, 14.989], [7.978, 5.069, 14.91], [10.31, 3.342, 18.46]]}, "notes_on_the_results": {"known_limit": "Where our DFT code holds a lanthanide's 4f shell in the core, it uses pslibrary's PAW files with an added f projector. That projector was set by agreement with VASP, so a repeat in VASP isn't wholly independent. "}, "run_times": ["melt and quench of 2 cells with the learned potential PET-MAD, 64 runs (160 atoms): 2,062 to 4,887 s each on 4 vCPUs (AMD EPYC, Intel Xeon).", "r²SCAN relaxation in our DFT code, 120 runs (160 atoms): 135 to 909 s each on 16 vCPUs (AMD EPYC, Intel Xeon).", "HSE06 single point in our DFT code, 3 runs (160 atoms): 547 to 818 s each on 16 vCPUs (AMD EPYC)."]}